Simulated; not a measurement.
{"film": "amorphous Ga–Zn oxide (Ga:Zn = 1:5)", "defect": "one H in an oxygen vacancy", "method": "Plane-wave PAW DFT in VASP 6.6.1, with the potentials In_d, Ga_d_GW, Zn, O and H, at 450 eV, in a periodic amorphous cell of about 72 metal atoms, made self-consistent at the one k-point (¼, ¼, ¼). Each run begins with a rough one in PBEsol, which in a charged cell gives a BRMIX warning, as it starts from neutral atoms. Every run is a single point at a structure that r²SCAN relaxed in our DFT code, in a cell that a learned potential had quenched. A defect's structure is a minimum from a search about one site. It needn't be the lowest there, nor its charge the stable one. The cell has one defect for about 100 O, and a uniform background cancels any charge. Its O are matched to the perfect film's by the least movement, which also names any vacant site, and a distance from the defect is from the nearest of that site and its H. r²SCAN and LAK are meta-GGAs, and HSE06 is a screened hybrid. A quadrupole coupling, as NMR sees it, is C_Q = eQV_zz/h, where V_zz is the largest principal value in size of the electric field gradient at the nucleus, with the atoms at rest and no spin. η is that tensor's asymmetry, from 0 to 1, and near 1 the sign of C_Q means little. Q is 2.85783 for ²H, −25.58 for ¹⁷O, 772 for ¹¹⁵In, 107 for ⁷¹Ga and 122 for ⁶⁷Zn, in mb (Pyykkö, Mol. Phys. 116, 1328, 2018), the last good to 8%. The cores are frozen, so their polarisation is left out. The atoms described are any H, any hydroxyl's O, the nearest metal to any H on metal and, where electrons are trapped, the nearby metal or pair of metals whose spheres gain most s electrons in r²SCAN. Beside an H, those must also match the metals that hold the electrons in our DFT code. If that leaves no O or no metal, the most changed one is added, which is that within 4 Å whose 1s level the defect moves most, up or down. In, Ga and Zn count as bonded to O within 2.65, 2.35 and 2.5 Å, and to H within 2.45, 2.2 and 2.25, and H to O within 1.3.", "film's_making": "The film is modelled by 7 cubic, periodic and stoichiometric cells of 150 atoms, with no surface and no hydrogen of their own. A learned potential cooled each from a melt, at 30 K/ps from 1,900 to 700 K, at no pressure. Most compositions were cooled more slowly, but those like this one then tend to crystallise. 1 more of this film's cells was dropped for beginning to crystallise. r²SCAN relaxed the cells to zero pressure, though a cube keeps a shear stress of about 1 GPa, and aged them: it put a vacancy (neutral, and +2) or a proton at each O, or a hydride beside each metal atom, relaxed, undid that and relaxed again, and kept any form that was over 0.04 eV lower with no O–O or metal–metal bond. A wider search can still find lower ones. A sputtered or ALD film isn't made so, and its structure may differ.", "known_errors": "Against PySCF's r²SCAN with all electrons in 11 small molecules, the gradients at In, Ga and Zn were on average 10 to 12% too small with the usual potentials, and 2 to 4% with semicore ones, which free the next s and p shells. With either they were about 4% too small at O, and 3% too large at H. In four cells of amorphous InGaZnO₄, semicore potentials raised In's by 10%, Ga's by 9% and Zn's by 4%. No value here is corrected for that. In five defects' cells with the usual potentials, a cutoff of 600 eV or four k-points moved an element's in r²SCAN by under 1% on average. No larger cell was tried, and no second code has repeated a film.", "lab_check": "Against seven measured couplings of Zn, Ga and O in crystalline oxides and hydroxides, r²SCAN's median miss was 20%, which misses our bar of 15%, LAK's 20% and HSE06's 18%. r²SCAN's were 20 to 26% too small at three Ga, 43% at the one Zn, and up to 17% too large at three O. With semicore potentials, which we tried afterwards, its median miss was 18%. We found none at In or H, or in a film.", "series": "Quadrupole couplings: single H atoms in oxygen vacancies in amorphous Ga–Zn oxide (Ga:Zn = 1:5)", "cell": {"name": "cell 7, site 113, from a later search", "atoms_with_no_defect": "Ga12 Zn60 O78", "side_Å": 12.29, "film's_density_g/cm³": 5.27}, "charge": "+1", "hydrogen_is": "H on metal", "metals_about_the_vacant_site_in_the_perfect_film": "Zn5", "atoms_within_4_Å_of_the_defect_or_described_below,_by_their_numbers_in_this_cell,_xyz_in_Å": "the vacant site: 0.52 -0.10 -0.55; H 149: 0.00 0.00 0.00; Zn 27: -1.25 0.50 -0.93; Zn 24: 0.06 0.62 1.68; Zn 70: 1.43 0.85 -2.41; Zn 54: 1.18 -2.10 0.36; O 86: -0.04 1.97 -1.79; O 107: 0.24 -1.32 2.09; Zn 39: 0.04 -1.53 -2.77; O 105: 0.15 -2.73 -1.20; O 79: 1.92 -1.08 -2.92; O 116: -1.44 -0.30 -2.70; O 119: 1.16 2.25 1.49; O 113: 2.91 -1.33 0.73; Zn 12: 0.84 2.95 -0.34; O 131: -2.92 1.07 -0.23; Zn 49: 3.77 -0.03 -0.45; O 87: -1.47 1.48 2.50; O 126: 3.19 1.35 -1.74; Zn 52: -1.51 -2.11 2.43; Zn 59: -3.09 0.76 1.75; O 81: -2.99 -1.18 1.81; O 83: -0.83 3.90 0.32", "about_this_form": ["The perfect film here is a lower form of the cell, to which the search for this defect led."], "nuclei": [{"nucleus": "²H of atom 149", "is": "an H on metal", "neighbours_(and_how_many_O_each_metal_has)": "Zn at 1.64 Å (3 O), Zn at 1.79 Å (3 O); nearest O at 2.49 and 2.67 Å", "C_Q_MHz": {"r²SCAN": 0.051, "LAK": 0.053, "HSE06": 0.053}, "η": {"r²SCAN": 0.53, "LAK": 0.53, "HSE06": 0.56}}, {"nucleus": "¹⁷O of atom 105", "is": "the most changed O within 4 Å", "neighbours_(and_how_many_O_each_metal_has)": "Zn at 1.98 Å (4 O), Zn at 1.98 Å (4 O), Zn at 2.00 Å (4 O), Zn at 2.04 Å (4 O)", "from_the_defect_Å": 2.73, "in_the_perfect_film": "Zn at 1.93 Å (4 O), Zn at 1.97 Å (4 O), Zn at 2.00 Å (4 O), Zn at 2.01 Å (5 O)", "moved_from_there_Å": 0.21, "in_the_perfect_film_in_r²SCAN": {"C_Q_MHz": -2.97, "η": 0.56}, "C_Q_MHz": {"r²SCAN": -3.08, "LAK": -2.94, "HSE06": -3.14}, "η": {"r²SCAN": 0.54, "LAK": 0.48, "HSE06": 0.56}}, {"nucleus": "⁶⁷Zn of atom 27", "is": "the nearest metal to an H on metal", "neighbours": "O at 1.90, 1.95 and 2.09 Å; H at 1.64 Å; nearest metal Zn at 2.92 Å", "from_the_defect_Å": 1.64, "in_the_perfect_film": "O at 1.87, 1.98, 2.00 and 2.06 Å; nearest metal Zn at 2.80 Å", "moved_from_there_Å": 0.1, "in_the_perfect_film_in_r²SCAN": {"C_Q_MHz": -24.8, "η": 0.63}, "C_Q_MHz": {"r²SCAN": 25.9, "LAK": 26.6, "HSE06": 26.8}, "η": {"r²SCAN": 0.32, "LAK": 0.31, "HSE06": 0.33}}], "other_atoms_within_4_Å": {"columns": "the atom (and its neighbours), its distance from the defect in Å, C_Q in MHz in the perfect film in r²SCAN, the same here in r²SCAN, LAK and HSE06, and η here in r²SCAN", "rows": ["Zn 24 (3 O and 1 H, was 4 O) 1.79 36.6 25.7 26.0 26.2 0.28", "Zn 70 (4 O) 2.28 27.0 14.4 14.7 14.6 0.77", "Zn 54 (4 O, was 5 O) 2.29 -14.5 -21.2 -21.7 -22.5 0.56", "O 86 (GaZn3) 2.49 -2.97 -3.05 -2.95 -3.16 0.20", "O 107 (GaZn3) 2.49 -4.15 -3.62 -3.43 -3.76 0.20", "Zn 39 (4 O) 2.69 30.0 37.0 37.8 37.4 0.38", "O 79 (Zn4) 2.92 -3.20 -4.19 -4.08 -4.32 0.13", "O 116 (Zn4) 2.92 -3.42 -2.99 -2.88 -3.09 0.78", "O 119 (Zn4) 2.94 -0.86 -0.60 -0.55 -0.59 0.17", "O 113 (Zn3, was Zn4) 2.97 -3.03 4.04 -3.88 4.21 0.98", "Zn 12 (4 O) 3.07 20.8 19.2 19.6 19.3 0.23", "O 131 (Zn4) 3.12 3.08 3.07 2.95 3.13 0.78", "Zn 49 (4 O) 3.26 35.8 29.8 30.2 30.0 0.15", "O 87 (Zn3) 3.26 4.14 3.72 3.42 3.90 0.31", "O 126 (Zn4) 3.26 2.80 3.53 3.37 3.64 0.13", "Zn 52 (4 O) 3.56 -16.4 -21.6 -21.7 -22.5 0.45", "Zn 59 (4 O) 3.63 -12.4 -11.1 -11.3 -11.8 0.60", "O 81 (GaZn2) 3.69 4.19 4.46 3.98 4.69 0.30", "O 83 (Zn4) 4.00 2.25 1.88 1.76 1.94 0.47"]}, "run_times": ["r²SCAN ground state, with core levels and field gradients, in VASP, 2 runs (150 atoms): 428 to 629 s each on 16 vCPUs (AMD EPYC).", "LAK ground state, with core levels and field gradients, in VASP (150 atoms): 540 s on 16 vCPUs (AMD EPYC).", "HSE06 ground state, with core levels and field gradients, in VASP (150 atoms): 2,925 s on 16 vCPUs (AMD EPYC)."]}